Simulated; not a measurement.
{"formula": "BaClF", "space_group": "P4/nmm", "property": "relaxed structure and ground state", "method": {"name": "rev-vdW-DF2", "program": "VASP 6.6.1", "in_general": "The crystal is relaxed with density functional theory in VASP, a plane-wave PAW code, using rev-vdW-DF2, a nonlocal van der Waals functional, with spin. DFT starts from a learned potential's guess (PET-MAD or PET-OMat) where that lies near the starting structure, and from the starting structure too where the guess goes far. A few collinear magnetic orders are tried wherever a moment survives, and the relaxation keeps the starting symmetry unless such an order lowers it. All this is at 0 K, for perfectly ordered crystals, without zero-point energy, spin–orbit coupling or a Hubbard U. VASP gives the energies, forces and stresses, and our own optimiser moves the atoms and the cell, with the stress corrected for the finite cutoff."}, "structure": {"origin_choice": 2, "cell": {"a": 4.377, "c": 7.231}, "sites": [["Ba", "2c", 0.25, 0.25, 0.2056], ["Cl", "2c", 0.25, 0.25, 0.6478], ["F", "2a", 0.75, 0.25, 0]], "relaxed_in": "rev-vdW-DF2", "starting_structure": "a measured one from the Crystallography Open Database", "before_relaxation": {"space_group": "P4/nmm", "origin_choice": 2, "cell": {"a": 4.394, "c": 7.225}, "sites": [["Ba", "2c", 0.25, 0.25, 0.2049], ["Cl", "2c", 0.25, 0.25, 0.6472], ["F", "2a", 0.75, 0.25, 0]]}}, "values": {"volume_Å3_per_atom": 23.09, "density_g_per_cm3": 4.6, "formation_energy_eV_per_atom": -3.487, "band_gap_eV": 5.31, "least_direct_gap_eV": 5.31, "magnetic_order": "none"}, "measured": ["Measured at an unlisted temperature: a = 4.394 Å and c = 7.225 Å (Sauvage, Acta Crystallographica B, 1974; COD 9013891). The relaxed volume is 0.7% smaller. In the measured cell, the relaxed fractional coordinates put every atom within 0.01 Å of its measured place."], "notes_on_the_results": {"notes": ["Relaxed BaClF: space group P4/nmm, 6 atoms in the primitive cell, 23.09 Å³ per atom, 4.60 g/cm³", "Neighbours: Ba has 4 F at 2.65 Å and 5 Cl (1 at 3.20 and 4 at 3.27 Å) [1 more Cl at 4.03 Å]. Cl has 5 Ba (1 at 3.20 and 4 at 3.27 Å). F has 4 Ba at 2.65 Å.", "Formation energy: −3.487 eV per atom, from bcc Ba (space group Im-3m), Cl₂ molecules and F₂ molecules.", "Magnetism: no moments survive from a start with parallel spins.", "Band gap (rev-vdW-DF2): 5.31 eV, direct, at Γ."]}, "run_times": {"this_calculation": ["VASP, rev-vdW-DF2 single point, 2 runs (6 atoms): 28 s (36 k-points, spin-polarised, light settings) and 58 s (150 k-points) on 16 vCPUs (AMD EPYC).", "The learned potential PET-OMat, finite-difference Hessian to precondition DFT's relaxation (6 atoms): 10 s on 4 vCPUs (AMD EPYC).", "VASP, rev-vdW-DF2 relaxation (6 atoms, 36 k-points, 3 steps): 81 s on 16 vCPUs (AMD EPYC).", "VASP, rev-vdW-DF2 single point with band energies (6 atoms, 64 k-points, bands at 66 k-points): 51 s on 16 vCPUs (AMD EPYC).", "Together these used 59 vCPU-minutes."]}}